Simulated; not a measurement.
{"formula": "CsTm5Te8", "space_group": "C2/m", "property": "effective masses", "method": {"name": "r²SCAN+rVV10 without spin–orbit coupling or phonons, as the bare bands' conductivity masses, averaged over each edge's carriers at 300 K", "program": "Our DFT code and BoltzTraP2 26.3.1", "known_error": "We have no test with 4f electrons in the core, and in our tests against HSE06 with spin–orbit coupling, r²SCAN's mean masses were 8% off for the electrons of 12 semiconductors and 13% off for the holes of nine, which were mostly too light."}, "notes": ["A carrier's mass is the harmonic mean over directions.", "The distance to the next band is the least at one k-point, among the states within 0.1 eV of the edge.", "Spin–orbit coupling on its heavy atoms can change the masses markedly.", "Real 4f levels, which are left out, can lie within the gap, and then take the place of a band edge.", "Coordinates of k are in the reciprocal axes of the conventional cell.", "The remaining notes are on the crystal's structure and ground state.", "Tm is calculated as trivalent, with its 4f electrons held in the core, so their moment and levels are left out. Its PAW file is pslibrary's, regenerated with an added f projector that was set by agreement with VASP.", "Tm's empty 4f level may really lie below the conduction band, and narrow the gap.", "Without spin–orbit coupling, a narrow gap in r²SCAN+rVV10 of a compound of Sb, Te, Hg or Tl can be too wide as well as too narrow.", "With spin–orbit coupling a gap in r²SCAN+rVV10 is usually too narrow, so it needn't be nearer the real one than the gap without.", "The ground state's values with spin–orbit coupling are our DFT code's without it, plus the changes that VASP finds in r²SCAN, since our DFT code can't add it with our PAW files that hold 4f electrons in the core."], "caution": "The crystal's structure or ground state is in some doubt; see the notes after the results.", "values": {"electron_mass_mₑ": 0.43, "electron_masses_by_direction_mₑ": {"along b": 0.2, "at 25° from the normal to the ab plane": 0.9, "at 3° from [10−1]": 1.3}, "electron_density_of_states_mass_mₑ": 0.64, "effective_density_of_conduction_states_at_300_K_per_cm3": 1.3e+19, "conduction_bottom_at": "zone-boundary point k = (1, 0, 0)", "distance_to_the_next_conduction_band_eV": 0.37, "hole_mass_mₑ": 0.51, "hole_masses_by_direction_mₑ": {"along b": 0.33, "at 4° from the normal to the bc plane": 0.42, "at 4° from c": 2.0}, "hole_density_of_states_mass_mₑ": 0.75, "effective_density_of_valence_states_at_300_K_per_cm3": 1.6e+19, "valence_top_at": "Γ", "distance_to_the_next_valence_band_eV": 0.01}, "structure": {"cell": {"a": 22.102, "b": 4.311, "c": 10.604, "beta": 103.79}, "sites": [["Cs", "2a", 0, 0, 0], ["Tm", "2d", 0, 0.5, 0.5], ["Tm", "4i", 0.156, 0, 0.4712], ["Tm", "4i", 0.2041, 0, 0.8459], ["Te", "4i", 0.0751, 0, 0.6645], ["Te", "4i", 0.2649, 0, 0.3434], ["Te", "4i", 0.3358, 0, -0.0009], ["Te", "4i", 0.4157, 0, 0.6878]], "relaxed_in": "r²SCAN+rVV10", "starting_structure": "a calculated one from the Alexandria database"}, "ground_state": {"method": "r²SCAN+rVV10", "program": "our DFT code", "energy_above_hull_meV_per_atom": 1, "magnetic_order_without_4f_moments": "none"}, "notes_on_the_results": {"notes": ["The remaining notes are on the crystal's structure and ground state.", "The ground state's band edges weren't searched for again with spin–orbit coupling, so its gap with that may be too wide."]}, "run_times": {"this_property": ["Our DFT code, r²SCAN+rVV10 single point with band energies, 6 runs (14 atoms, 24 k-points): from 14 s (bands at 36 k-points) to 54 s (bands at 320 k-points) on 16 vCPUs, summing to 3.5 min.", "BoltzTraP2, band interpolation and Boltzmann transport (14 atoms, 5 bands, 733 irreducible k-points): 28 s on 4 vCPUs (Intel Xeon).", "Together these used 58 vCPU-minutes."]}}